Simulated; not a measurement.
{"formula": "TlIrO3", "space_group": "R-3", "property": "band gap", "method": {"name": "HSE06, without phonons or spin–orbit coupling", "program": "dft", "known_error": "We have no test on such magnets, and in our tests on 44 magnetic insulators of 3d metals HSE06 missed the measured gap by 0.7 eV on average."}, "notes": ["In our tests on eight semiconductors of Ru or Ir, HSE06's gaps were 0.3 eV wider than measured on average, and r²SCAN's were the nearer in six.", "Spin–orbit coupling, which is left out, may narrow or close this gap.", "In our tests on 202 insulators with thallium, it took 0.15 eV off the gap in the median, and up to 1.0.", "HSE06's band edges were sought on its k-mesh, at points where the ground state's bands lie at or near their edges, and where its own levels pointed to a narrower gap. So a place that symmetry doesn't fix is usually taken from those bands, and is only rough.", "HSE06 with spin–orbit coupling isn't set up here for magnets.", "An atomic sphere holds only a third to three quarters of a 4d or 5d ion's spin.", "Coordinates of k are in the reciprocal axes of the conventional cell.", "The remaining notes are on the crystal's structure and ground state.", "The ground state's two gaps alone don't show whether spin–orbit coupling has inverted the bands.", "Without a U, r²SCAN+rVV10 can turn an insulating oxide or halide with moments into a metal.", "r²SCAN+rVV10 can give a metal moments that are too large, or that the real one lacks, and can choose the wrong order."], "caution": "Some of these results are doubtful; see the notes after them.", "structure": {"cell": {"a": 5.354, "c": 18.664}, "sites": [["Tl", "6c", 0, 0, 0.1268], ["Ir", "6c", 0, 0, 0.3337], ["O", "18f", 0.0004, 0.3964, 0.9426]], "relaxed_in": "r²SCAN+rVV10", "starting_structure": "a calculated one, made by putting other elements into a structure from the Materials Project or the Crystallography Open Database and relaxing it with the learned potential PET-OMat"}, "values": {"band_gap_eV": 0.75, "gap_type": "direct", "valence_top_at": "near k = (0, 0, 0.25)", "conduction_bottom_at": "near k = (0, 0, 0.25)", "least_direct_gap_eV": 0.75, "band_gap_with_spin_orbit_eV": null, "sizes_of_the_largest_moments_within_atomic_spheres_μB": {"Ir": 0.63}}, "ground_state": {"method": "r²SCAN+rVV10", "program": "dft", "energy_above_hull_meV_per_atom": 127, "band_gap_eV": 0.0, "band_gap_with_spin_orbit_eV": 0.16, "magnetic_order": "antiferromagnetic", "kind_of_order_is_decided_in_this_method": false}, "notes_on_the_results": {"notes": ["HSE06 can hold up moments and open a false gap in a compound of a 4d or 5d metal that is really a metal, as many ruthenates and molybdates are.", "The structure was relaxed as a metal's, since r²SCAN+rVV10 leaves it no gap.", "The remaining notes are on the crystal's structure and ground state.", "The magnetic order is undecided, since the lowest states are too close to rank with confidence.", "The moments vanish in a run with spin–orbit coupling, so the magnetic order that is given may exist only without it."]}, "run_times": {"this_property": ["HSE06 single point with band energies, 3 runs (10 atoms, 100 k-points, bands at 6 k-points, spin-polarised): 49 to 69 s each on 16 vCPUs (AMD EPYC), summing to 3.0 min.", "PBEsol+U single point, 6 runs (10 atoms, 25 k-points, spin-polarised): 6 to 15 s each on 4 vCPUs (Intel Xeon), summing to 65 s.", "PBEsol+U search for the lowest filling of the orbitals (10 atoms, 25 k-points, spin-polarised, light settings): 14 s on 4 vCPUs (Intel Xeon).", "Together these used 54 vCPU-minutes."]}}